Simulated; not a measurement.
{"formula": "SrNb4O11", "space_group": "P6_322", "property": "vacancy", "of": {"defect": "O vacancy", "site": ["O", "4f", "1/3", "2/3", 0.0346], "charge": 0}, "method": {"name": "r²SCAN supercell, relaxed in a fixed cell", "program": "dft", "known_error": "In 25 pure metals the vacancy's energy was 0.3 eV from the measured one on average and up to 1.1 eV off, and O's in twelve oxides 0.8 eV and up to 1.9; no alloy or metallic compound was checked, and of magnetic compounds only two oxides, whose O vacancies were 0.3 and 0.9 eV too high."}, "notes": ["It is in a supercell of 96 atoms that repeats every 10.9 Å.", "In the compound the chemical potential of O is at most its element's, and wherever it is lower, the vacancy costs less by as much.", "Only the neutral defect was calculated, though in a crystal with a gap a charged one may cost less.", "An element's sites are numbered in the order in which the structure lists them.", "The remaining notes are on the crystal's structure and ground state.", "In a wide-gap oxide of Ti, V, Nb, Ta, Mo or W, the gap in r²SCAN is typically 0 to 15% below the measured edge of absorption, by our tests."], "values": {"formation_energy_with_its_atom_put_in_its_element_eV": 4.42, "the_same_with_no_atom_moved_eV": 5.39, "element_as": "O₂ molecules", "change_of_net_moment_muB": 0.0}, "structure": {"cell": {"a": 6.28, "c": 12.35}, "sites": [["Sr", "2c", "1/3", "2/3", 0.25], ["Nb", "2d", "1/3", "2/3", 0.75], ["Nb", "6g", 0.6446, 0, 0], ["O", "4f", "1/3", "2/3", 0.0346], ["O", "6g", 0.2425, 0, 0], ["O", "12i", 0.0626, 0.4367, 0.6538]], "relaxed_in": "r²SCAN", "starting_structure": "a guess, made by putting other elements into another crystal's structure, and relaxing or resizing it with learned potentials"}, "ground_state": {"method": "r²SCAN", "program": "dft", "energy_above_hull_meV_per_atom": 0, "magnetic_order": "none"}, "notes_on_the_results": {"notes": ["Of the sites that DFT relaxed, the cheapest is O1.", "Relaxing moves the nearest atoms: 3 Nb by 0.04 Å inwards; 3 O by 0.26 Å inwards.", "The crystal's gap in r²SCAN is 3.22 eV, and the vacancy leaves 2.0 electrons in it, about 2.2 eV above the valence band.", "A learned potential (PET-OMat) gave DFT its first guesses. It also pushed the atoms around this vacancy to look for other minima, and the lowest that it reached in that way led DFT to a higher form. Also relaxed: O2 from its first guess, 0.48 eV higher (its largest move is Nb's 0.22 Å and its highest filled level lies about 2.8 eV above the valence band); O1 from a pushed guess, 0.82 eV higher (its largest move is O's 1.20 Å, its shortest new contact is Nb–O at 1.99 Å and its highest filled level lies about 3.1 eV above the valence band); O2 from a pushed guess, 0.82 eV higher (its largest move is O's 1.29 Å, its shortest new contact is Nb–O at 2.10 Å and its highest filled level lies about 3.1 eV above the valence band); O3, 1.35 eV higher."]}, "run_times": {"this_property": ["The learned potential PET-OMat, relaxations of a supercell with a vacancy (95 atoms, 3 defect positions): 2.5 min on 16 vCPUs (Intel Xeon).", "r²SCAN relaxation in a fixed cell, 9 runs (2×2×2 k-mesh): from 38 s (96 atoms, 8 steps) to 11 min (95 atoms, spin-polarised, 28 steps) on 16 vCPUs, summing to 27 min.", "r²SCAN single point, 20 runs (95 atoms): from 19 s (2×2×2 k-mesh) to 2.0 min (2×2×2 k-mesh, spin-polarised) on 16 vCPUs, summing to 23 min.", "r²SCAN single point, 2 runs (32 atoms): 8 s (24 k-points) and 18 s (81 k-points) on 4 vCPUs (AMD EPYC).", "Together these used 14 vCPU-hours.", "Its runs, timed or not, include those on the perfect crystal, but not any shared ones behind its element's energy."]}}